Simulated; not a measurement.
{"formula": "PaTiO4", "space_group": "P2/c", "property": "relaxed structure and formation energy", "method": {"name": "r²SCAN", "program": "dft", "known_error": "On compounds of Pa to Cm in our tests, with or without rVV10, it missed over 50 measured formation enthalpies by 0.07 to 0.08 eV per atom and 147 volumes by 2.2% on average. Its competing phases and elements may have used any of our builds. Put on one zero, their energies agreed within 0.13 meV per atom in nine of ten, but about one magnetic run in fifty ended in another state."}, "notes": ["A learned potential took the relaxation's first steps, and DFT finished it. No distortion of lower symmetry was looked for, except any that an order of spins or orbitals brings, so the crystal may be unstable against one.", "The values with spin–orbit coupling rest on a further run, with no atom moved and the spins started along c. All the others leave it out. With Pa to Cm we haven't tested the coupling's effect on the formation energy against measurement, and it can differ much between functionals and between programs.", "The hull is built from a list of measured and predicted phases of these elements, in the same method. Most of those were relaxed by a learned potential and then loosely by DFT, which in a few left the potential's cell as it was.", "In our tests the cohesive energies of 22 transition metals missed by 0.4 eV per atom on average, and a compound carries its elements' errors in proportion.", "In our tests the cohesive energies of Th to Cm missed by up to 1 eV per atom.", "A label such as O1 counts that element's sites, in the structure's order.", "Our list of phases has no other structure of this formula, so none was compared.", "Few compounds of Pa have been made, so a missing competing phase is likelier than usual.", "Protactinium has no stable isotope, so this crystal is radioactive.", "Its gap is called direct or indirect in the zone of the magnetic cell, which is twice as large as the crystal's primitive cell and folds its bands.", "r²SCAN can choose the wrong magnetic order, or give one to a crystal that really has none."], "caution": "Some of these results are doubtful; see the notes after them.", "structure": {"cell": {"a": 5.083, "b": 5.391, "c": 5.294, "beta": 97.98}, "sites": [["Pa", "2e", 0, 0.2372, 0.25], ["Ti", "2f", 0.5, 0.6857, 0.25], ["O", "4g", 0.2383, 0.0749, 0.5997], ["O", "4g", 0.2561, 0.4415, 0.9889]], "relaxed_in": "r²SCAN", "before_relaxation": {"source": "a guess, made by putting other elements into another crystal's structure, and relaxing or resizing it with learned potentials", "space_group": "P2/c", "cell": {"a": 5.072, "b": 5.412, "c": 5.295, "beta": 97.93}, "sites": [["Pa", "2e", 0, 0.235, 0.25], ["Ti", "2f", 0.5, 0.684, 0.25], ["O", "4g", 0.2357, 0.0755, 0.602], ["O", "4g", 0.2571, 0.4408, 0.9922]]}}, "values": {"formation_energy_eV_per_atom": -3.603, "energy_above_hull_meV_per_atom": 0, "cohesive_energy_eV_per_atom": 7.34, "band_gap_eV": 0.43, "gap_is_direct": true, "least_direct_gap_eV": 0.43, "density_g_per_cm3": 7.93, "volume_Å3_per_atom": 11.97, "magnetic_order": "antiferromagnetic", "kind_of_order_is_decided_in_this_method": true, "net_moment_μB_per_formula_unit": 0.0, "formation_energy_with_spin_orbit_eV_per_atom": -3.618, "band_gap_with_spin_orbit_eV": 0.35, "dimensions_of_bonding": 3, "is_polar": false, "nearest_neighbours_Å": {"Ti–O": 1.94, "Pa–O": 2.24}, "neighbours": {"Pa": "8 O at 2.24 to 2.42 Å", "Ti": "6 O (2 at 1.94, 2 at 2.01 and 2 at 2.17 Å)", "O1": "1 Ti at 1.94 Å and 2 Pa at 2.24 and 2.28 Å", "O2": "2 Ti at 2.01 and 2.17 Å and 2 Pa at 2.31 and 2.42 Å"}, "shortest_distances_of_other_pairs_Å": {"Ti–Ti": 3.32, "Pa–Ti": 3.43, "Pa–Pa": 3.68}, "lowest_mixture_of_other_formulas": [{"formula": "PaTi2O6", "space_group": "C2/m", "share_of_atoms": 0.75, "formation_energy_eV_per_atom": -3.514, "structure_is_by_analogy": true}, {"formula": "PaO2", "space_group": "Fm-3m", "share_of_atoms": 0.25, "formation_energy_eV_per_atom": -3.833, "structure_is_from": "the Materials Project"}], "energy_above_that_mixture_meV_per_atom": -9}, "notes_on_the_results": {"notes": ["Through its 8 O, Pa shares edges with 4 Pa and 4 Ti, and corners with 4 Ti. Through its 6 O, Ti shares edges with 4 Pa and 2 Ti, and corners with 4 Pa.", "The formation energy is relative to tetragonal Pa, ω-Ti (lower in r²SCAN than its usual form) and O₂ molecules.", "The relaxed crystal is itself among the listed phases, one built by analogy with a form of ZrTiO₄.", "Spin–orbit coupling changes the gap by at most a third, and on average narrows the direct gaps by under a third of the least one, so the bands are taken not to be inverted by it.", "Without a U, the gap in r²SCAN of a compound with moments on an open d shell can be several times too narrow."]}, "run_times": {"relaxation_and_ground_state": ["The learned potential PET-MAD, first guess at the structure, which DFT may not use (12 atoms): 10 s on 4 vCPUs (AMD EPYC).", "r²SCAN single point, 2 runs (12 atoms): 14 s (180 k-points, light settings) and 25 s (72 k-points, spin-polarised) on 4 vCPUs (Intel Xeon).", "r²SCAN single point, 33 runs (spin-polarised): from 4 s (12 atoms, 200 k-points, light settings) to 76 s (24 atoms, 320 k-points) on 16 vCPUs, summing to 8.4 min.", "r²SCAN relaxation, 2 runs (spin-polarised): 20 s (24 atoms, 72 k-points, 5 steps) and 43 s (12 atoms, 280 k-points, 7 steps) on 16 vCPUs (Intel Xeon).", "r²SCAN single point with band energies, 3 runs (24 atoms, spin-polarised): from 8 s (48 k-points, bands at 15 k-points) to 92 s (320 k-points, bands at 148 k-points) on 16 vCPUs, summing to 2.8 min.", "r²SCAN+SOC single point with band energies, 2 runs (24 atoms, 48 k-points): 40 s (bands at 15 k-points) and 83 s (with a search for the band edges over many further k-points) on 16 vCPUs (Intel Xeon).", "Together these used 3.9 vCPU-hours."]}}